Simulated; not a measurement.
{"formula": "AgCuAl2Te4", "space_group": "I-4", "property": "point defect", "of": {"defect": "Tb on Ag's site"}, "method": {"name": "r²SCAN+rVV10 supercell at one k-point, searched from several starting structures in PBEsol, corrected for its size, and set against HSE06's band edges, with the 4f electrons of Tb held in the core, as many as Tb³⁺ has", "program": "VASP 6.6.1, with our DFT code for the band edges and the permittivity, and pydefect 0.10.1 for the correction", "known_error": "This sort of defect wasn't checked systematically, but donors' levels deeper than 0.1 eV were 0.4 eV from measured ones on average, and anion vacancies' 0.6 eV; any level at which the 4f shell of Tb gains or loses an electron is missing, and so is any charge that needs one; formation energies were 0.5 eV off for Schottky and Frenkel pairs, nearly all in halides, and a like calculation of neutral oxygen vacancies was 0.8 eV off."}, "notes": ["Charges from +2 to −4 were calculated, in a supercell of 48 atoms whose images lie 11.5 Å apart. There, at one mean-value k-point, away from Γ, VASP relaxed 26 defect structures with PBEsol, and then, with r²SCAN+rVV10, the best at each charge that the defect held. A relaxation stops, often at its first step in the second functional, once it is predicted to gain under 4 meV more in the first or 8 meV in the second, and that gain is counted. One that runs out of steps may have up to 50 meV left. The size correction (after Kumagai and Oba) uses a static permittivity of 9.7 to 9.9 by axis.", "Only the nearest neighbours are listed, so longer bonds may be left out.", "The remaining notes are on the crystal's structure and ground state.", "r²SCAN+rVV10 puts Cu's and Ag's filled d levels too high, so such a compound's gap is typically 0.6 to 1.1 eV too narrow, and can close.", "With spin–orbit coupling a gap in r²SCAN+rVV10 is usually too narrow, so it needn't be nearer the real one than the gap without."], "caution": "Some of these results are doubtful; see the notes after them.", "structure": {"cell": {"a": 6.16, "c": 12.05}, "sites": [["Ag", "2a", 0, 0, 0], ["Cu", "2c", 0, 0.5, 0.25], ["Al", "2b", 0, 0, 0.5], ["Al", "2d", 0, 0.5, 0.75], ["Te", "8g", 0.2372, 0.2445, 0.3692]], "relaxed_in": "r²SCAN+rVV10", "starting_structure": "a calculated one from the Open Quantum Materials Database"}, "values": {"stable_charges": null, "transition_levels": null, "formation_energy_with_fermi_level_at_valence_band_top_eV": null, "formation_energy_with_fermi_level_in_mid_gap_eV": null}, "ground_state": {"method": "r²SCAN+rVV10", "program": "our DFT code", "energy_above_hull_meV_per_atom": 7, "magnetic_order": "none"}, "notes_on_the_results": {"notes": ["The band edges are HSE06's, by our DFT code, 2.1 eV apart. Aligned by the mean electrostatic potential, HSE06's valence-band top lies 0.43 eV below r²SCAN+rVV10's, and its conduction-band bottom 0.10 eV above r²SCAN+rVV10's, whose gap is 1.60 eV with the supercell's settings. These values leave out spin–orbit coupling, which narrows the ground state's gap by 0.14 eV. Unless it is said below, a deep level stays put while those edges move, so its depth changes by that edge's shift.", "The defect's levels aren't settled, since at a charge of −4 the whole cell rearranged. Started from the same rearrangement, the perfect supercell gains nothing that matters in PBEsol, so the rearrangement is the defect's own, and reaches too far for this cell.", "The study goes on without counting those runs of the defect, so none of the numbers below is settled. That leaves no calculated state at a charge of −4, though one there may be stable. It may lie far lower, so any formation energy below may be far too high, and any charge beyond those that were calculated is a guess. As the Fermi level rises through the gap, the defect's charge goes from +2 to 0, then −2. (+2/0) lies 1.23 eV above the valence-band top and 0.89 eV below the conduction-band bottom. It takes more than one electron at once, but there the charge +1 lies 0.07 eV higher, so near that a negative U isn't shown. (0/−2) lies 1.87 eV above the valence-band top and 0.25 eV below the conduction-band bottom. It takes more than one electron at once, but there the charge −1 lies 0.07 eV higher, so near that a negative U isn't shown.", "At a charge of +2, it has 4 Te at 2.94 Å, where Ag had 4 Te at 2.75 Å. At a charge of 0, it has 4 Te at 2.91 to 3.33 Å and 2 Al at 3.18 to 3.22 Å, where Ag had 4 Te at 2.75 Å, and lies 0.9 Å off the site, and 2 Al atoms have moved 0.7 to 0.8 Å off their sites. At a charge of −2, it has 4 Te at 2.86 to 3.16 Å and 3 Al at 3.02 to 3.22 Å, where Ag had 4 Te at 2.75 Å, and lies 1.0 Å off the site, and one Te atom has moved 1.1 Å away from the defect's site.", "Formation energy, not settled: 3.09 eV with the Fermi level in mid-gap (0.96 eV at the valence-band top and 2.92 eV at the conduction-band bottom), under the conditions of growth that favour the defect most, with chemical potentials, counted from the elements at 0 K, of −3.54 eV for Tb and −0.05 eV for Ag, in equilibrium with solid AgAlTe₂ from the Materials Project, solid Cu₃Al from the Materials Project, solid Tb₂Te₃ from the Materials Project and solid CuAl₅Te₈ (structure by analogy). These energies put the crystal 7 meV per atom above its competing phases of other formulas, which is within the functional's error, so it is taken as level with them, which narrows the chemical potentials' range or fixes them.", "At a charge of 0 the defect can capture a hole from the valence-band top, which frees 1.16 eV. Its luminescence isn't settled, since its levels aren't, so these numbers are only for information. The atoms then move, by 14.8 amu^½ Å in mass-weighted distance, and give 0.70 eV to phonons, so the emission peaks at 0.46 eV. Of that relaxation, 0.04 eV is the correction for the cell's size, mostly for the ions' polarisation beyond it. The motion and its forces are only those within the cell. By the forces that set off that motion, the phonons' mean energy is 20 meV, and so the Huang–Rhys factor is 35. That makes the band 0.28 eV wide at half its height in the cold, and 0.46 eV at 300 K. The two states' parabolas cross 0.07 eV up, which is the classical barrier to capture without light. Any error in HSE06's gap passes into these energies. This capture is at the level (+1/0), 1.16 eV above the valence-band top and 0.96 eV below the conduction-band bottom. That isn't among the levels above, since the state at a charge of +1 misses being stable by 0.07 eV where it comes nearest. In that state, with one unpaired electron and 71% of the atoms' spin on one Tb, it has 4 Te at 2.90 to 2.99 Å, where Ag had 4 Te at 2.75 Å, and lies 0.5 Å off the site.", "At a charge of −2 and −4 at least one starting structure didn't settle, or rearranged the whole cell, and is left out. The 4f electrons of Tb are held in the core, so any band edge, level or trapping that they would bring is left out. That near the conduction-band bottom, and at so high a charge, (0/−2) may not lie in the gap at all, given the error of the correction for the cell's size.", "These further numbers aren't settled. A state at a charge of −4 isn't counted, since the whole cell rearranged. If it is counted, then by r²SCAN+rVV10's own states, at +2, +1, 0, −1, −2, −3 and −4, the uncounted state at a charge of −4 misses being stable by 0.73 eV."]}, "run_times": {"this_property": ["Our DFT code, r²SCAN single point, 2 runs (8 atoms): 10 s (36 k-points) and 19 s (200 k-points) on 4 vCPUs (AMD EPYC).", "Our DFT code, r²SCAN single point with band energies, 3 runs (8 atoms): from 14 s (36 k-points, bands at 18 k-points) to 20 s (36 k-points, bands at 62 k-points) on 4 vCPUs (AMD EPYC), summing to 48 s.", "Our DFT code, HSE06 single point with band energies (8 atoms, 4×4×4 k-mesh, bands at 2 k-points): 80 s on 16 vCPUs (AMD EPYC).", "Our DFT code, r²SCAN DFPT Γ-point phonons, permittivity and Born charges with their ground state (8 atoms, 75 k-points, 6×6×6 k-mesh for the density and further k-points of its own for the field's response): 62 s on 16 vCPUs (AMD EPYC).", "pydefect, finite-size charge corrections, 29 runs: 2 to 3 s each on 4 vCPUs, summing to 59 s.", "Its runs, timed or not, include those on the perfect crystal, and any on an element, but not those behind its hull of competing phases."]}}